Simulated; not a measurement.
{"formula": "K5SnSb3", "space_group": "P2_1/c", "property": "band gap", "method": {"name": "HSE06, without phonons or spin–orbit coupling, but for the values that name the coupling", "program": "dft", "known_error": "In our tests on 150 semiconductors to which it gave 1 to 4 eV, HSE06 missed the measured gap by 0.3 eV on average, and was up to about 1 eV too narrow in ionic ones."}, "notes": ["The change that spin–orbit coupling makes to the gap is from HSE06 made self-consistent with it.", "In our tests on 16 gaps under 4 eV, HSE06 with the coupling was 0.2 eV narrower than measured on average, and it can be 1 eV narrower in an ionic crystal."], "values": {"band_gap_eV": 1.15, "gap_type": "direct", "valence_top_at": "Γ", "conduction_bottom_at": "Γ", "least_direct_gap_eV": 1.15, "band_gap_with_spin_orbit_eV": 1.04, "least_direct_gap_with_spin_orbit_eV": 1.04}, "structure": {"cell": {"a": 9.79, "b": 8.614, "c": 18.785, "beta": 121.28}, "sites": [["K", "4e", 0.0014, 0.1787, 0.4214], ["K", "4e", 0.06, 0.5014, 0.7581], ["K", "4e", 0.2895, 0.003, 0.0897], ["K", "4e", 0.3188, 0.1665, 0.741], ["K", "4e", 0.4088, 0.5158, 0.0767], ["Sn", "4e", 0.3372, 0.6439, 0.4126], ["Sb", "4e", 0.0727, 0.74, 0.9194], ["Sb", "4e", 0.3474, 0.7353, 0.2706], ["Sb", "4e", 0.3554, 0.1923, 0.9346]], "relaxed_in": "r²SCAN+rVV10", "starting_structure": "a measured one from the Crystallography Open Database"}, "ground_state": {"method": "r²SCAN+rVV10", "program": "dft", "energy_above_hull_meV_per_atom": 0, "band_gap_eV": 0.85, "band_gap_with_spin_orbit_eV": 0.76, "magnetic_order": "none"}, "run_times": {"this_property": ["HSE06 single point with band energies, 2 runs (36 atoms, 4 k-points): 35 s (bands at 1 k-point) and 79 s (bands at 8 k-points) on 32 vCPUs (AMD EPYC).", "HSE06+SOC single point with band energies (36 atoms, 4 k-points, bands at 1 k-point): 2.9 min on 32 vCPUs (AMD EPYC).", "Together these used 2.6 vCPU-hours."]}}